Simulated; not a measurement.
{"formula": "MgPtCuAu", "space_group": "Pmmm", "property": "electric field gradients and quadrupole couplings", "method": {"name": "r²SCAN", "program": "dft", "known_error": "These runs use's own PAW data, which differ from the ground state's."}, "notes": ["The gradients are for atoms at rest. Vzz is the tensor's principal value of largest size. A coupling is the size of eQVzz/h, for the isotope's tabulated quadrupole moment Q (Stone, IAEA, INDC(NDS)-0833, 2021).", "Spin–orbit coupling is left out, which can move the gradients at and beside Pt and Au. In our tests it moved some heavy elements' by next to nothing, and Bi's in Bi₂Se₃ by over half.", "We haven't compared a gradient at Pt with measurement, so the known error doesn't cover it."], "caution": "Some of these results are doubtful; see the notes after them.", "values": {"sites": {"Mg": {"Vzz_1e21_V_per_m2": 0.93, "asymmetry": 0.35, "isotope": "25Mg", "quadrupole_coupling_size_MHz": 4.49, "highest_NQR_line_MHz": 1.32}, "Pt": {"Vzz_1e21_V_per_m2": -11.9, "asymmetry": 0.74}, "Cu": {"Vzz_1e21_V_per_m2": 2.5, "asymmetry": 0.86, "isotope": "63Cu", "quadrupole_coupling_size_MHz": 13.3, "highest_NQR_line_MHz": 7.42}, "Au": {"Vzz_1e21_V_per_m2": 21.9, "asymmetry": 0.45, "Vzz_axis": "along a", "isotope": "197Au", "quadrupole_coupling_size_MHz": 290, "highest_NQR_line_MHz": 150}}}, "structure": {"cell": {"a": 3.724, "b": 3.975, "c": 4.025}, "sites": [["Mg", "1a", 0, 0, 0], ["Pt", "1f", 0.5, 0.5, 0], ["Cu", "1g", 0, 0.5, 0.5], ["Au", "1d", 0.5, 0, 0.5]], "relaxed_in": "r²SCAN", "starting_structure": "a calculated one from the Alexandria database"}, "ground_state": {"method": "r²SCAN", "program": "dft", "energy_above_hull_meV_per_atom": 2, "magnetic_order": "none"}, "notes_on_the_results": {"notes": ["By Löwdin's projections in the DFT code, Au's d orbitals hold 9.74 electrons, and dxy + dx²−y² − (dxz + dyz)/2 − dz² is −0.03, with z along the axis of Vzz. These counts move charge from anions to cations, so they compare only between sites with like neighbours, and to about 0.03 electron. A positive imbalance makes Vzz more positive, but uneven p orbitals, which aren't counted, often outweigh it.", "The gradient at Pt is what is left of large parts that cancel.", "The gradient at Au is less sure than the known error says. Those of linear gold(I) were 11 to 38% too small, and those of square-planar gold(III) up to 1.9 mm/s off, most of all where the measured one is near zero.", "At Mg, Pt and Cu, a coarser mesh of k-points may change the gradient by up to a quarter, or by 0.04 × 10²¹ V/m² where it is small.", "Where the asymmetry is near 1, Vzz's sign and axis say little."]}, "run_times": {"this_property": ["r²SCAN single point with electric field gradients (4 atoms, 16,720 k-points): 6.3 min on 4 vCPUs (Intel Xeon).", "r²SCAN single point with electric field gradients on a coarser k-mesh as a check (4 atoms, 6,720 k-points): 77 s on 4 vCPUs (Intel Xeon).", "r²SCAN single point (4 atoms, 3,432 k-points): 36 s on 4 vCPUs (AMD EPYC).", "Together these used 33 vCPU-minutes."]}}